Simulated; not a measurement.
{"formula": "FeRh12B6", "space_group": "Im-3", "property": "orbital make-up of the electronic states", "method": {"name": "r²SCAN, with Löwdin's projections of the states", "program": "our DFT code", "known_error": "In our tests on 61 crystals, our DFT code and VASP agreed within 0.05 eV on a centre and 1 point on a share nine times in ten, but another choice of orbitals often changes a share by 10 to 60% of itself, and typically moves a centre by 0.1 eV, or by 0.3 for an early metal's d and 0.7 for a metal's p."}, "notes": ["Our DFT code projects the states on free atoms' orbitals, made orthogonal by Löwdin's method, and our own script averages over energy, so counts and shares are approximate.", "A shell's centre is the mean energy of the middle 80% of its filled states, over all its element's atoms, and its marks are the means around their 10% and 90% points. Its count includes its share of the bonds, so a formally empty shell has one too.", "Energies are from the Fermi level, and states are counted down to −12 eV, or −17 for B 2p. A shell may have gaps between its marks, so its centre is a mean and needn't be a level. Weight in a distant band can pull a mark far out, and the centre too.", "Densities of states are of both spins, and are converged to about 5%, except beside narrow peaks and in dips. Those at the Fermi level are averaged over about 0.1 eV, so beside a steep edge they take in its tail.", "The rest of the states lies in shells that aren't named, such as most elements' outer s, or in no orbital, as between the atoms. Most metals' empty p shells aren't projected on, so their neighbours' counts and shares take in part of that weight.", "The remaining notes are on the crystal's structure and ground state.", "r²SCAN puts the magnetic metals Cr, Fe and Co too low in energy beside many of their compounds, so one that has been made can seem unstable, most of all where that element is among its competing phases.", "r²SCAN can give a metal moments that are too large, or that the real one lacks, and can choose the wrong order."], "values": {"filled_shells": {"Fe 3d": {"electrons_per_atom": 6.3, "centre_eV": -4.16, "lower_mark_eV": -5.5, "upper_mark_eV": -1.5}, "Rh 4d": {"electrons_per_atom": 8.2, "centre_eV": -3.1, "lower_mark_eV": -6.1, "upper_mark_eV": -0.7}, "B 2p": {"electrons_per_atom": 2.3, "centre_eV": -5.53, "lower_mark_eV": -8.7, "upper_mark_eV": -2.4}}, "states_at_the_fermi_level_per_eV_per_atom": 0.47, "mean_states_per_eV_per_atom_in_ranges_from_the_fermi_level": {"−1.5 to 0 eV": 0.87, "−0.3 to 0 eV": 0.83, "0 to 0.3 eV": 0.56, "0 to 1.5 eV": 0.57}, "shares_at_the_fermi_level_percent": {"Rh 4d": 84, "B 2p": 5, "Fe 3d": 4, "the rest": 7}, "states_at_the_fermi_level_per_eV_per_atom_of_its_element": {"Fe 3d": 0.33, "Rh 4d": 0.63, "B 2p": 0.071}}, "structure": {"cell": {"a": 7.575}, "sites": [["Fe", "2a", 0, 0, 0], ["Rh", "24g", 0, 0.1815, 0.3073], ["B", "12e", 0.1196, 0, 0.5]], "relaxed_in": "r²SCAN", "starting_structure": "a calculated one from the Alexandria database"}, "ground_state": {"method": "r²SCAN", "program": "our DFT code", "energy_above_hull_meV_per_atom": 54, "magnetic_order": "ferromagnetic"}, "notes_on_the_results": {"notes": ["Within 1.5 eV of the Fermi level the density of states, per eV and atom and averaged over about 0.1 eV, is highest (1.03) at −0.55 eV. Within 1.5 eV of the Fermi level it is lowest (0.37) at the upper end of that range."]}, "run_times": {"this_property": ["Our DFT code, r²SCAN single point with density of states (19 atoms, 7×7×7 k-mesh, 12×12×12 k-mesh for the density of states, spin-polarised): 85 s on 16 vCPUs (Intel Xeon)."]}}